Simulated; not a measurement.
{"material": "amorphous Al₀.₆Si₀.₄O₀.₃₈N₀.₈₈ on GaSb", "family": "amorphous insulators on silicon, germanium and other cubic channels", "design": {"channel": "GaSb", "host": "Al", "guest": "Si", "share": 0.4, "nitrogen": 0.7}, "what": "one periodic stack of amorphous Al₀.₆Si₀.₄O₀.₃₈N₀.₈₈ and GaSb(001), with two interfaces", "formula": "Al54Ga48N86O36Sb40Si36", "method": "A stack is periodic, with two abrupt interfaces on GaSb(001), and has no native oxide, interlayer, hydrogen or fixed charge. Both of the channel's faces end in Ga. The insulator has just enough extra anions to take the electrons of the faces' cut bonds. The insulator was melted and quenched between the faces by the learned potential PET-MAD, with every mass set to 25 u, under restraints that keep the channel whole, its back bonds free of anions, the anions apart and the film unpolarised. Then r²SCAN relaxed it for up to about eight steps at one k-point, with the channel's inner planes held, and lined up the two sides by the potentials at their atoms. The insulator's edges are medians over 6 cells of the glass alone, which PET-MAD quenched and r²SCAN relaxed. They are from PBE0 with 1/ε∞ of exact exchange, in one snapshot of PET-MAD's zero-point and 300 K vibrations. The channel's edges are HSE06's at r²SCAN's lattice, with the valence edge raised as spin–orbit coupling raises r²SCAN's. The code is our DFT code, but for the channel's lattice and spin–orbit shift and the glass's ε∞, which are VASP's.", "check_against_measurements": {"summary": "This method failed its check, against internal photoemission from one group on 12 channels and photoemission from seven groups on silicon. Between channels, a change in the insulator's conduction edge over the channel's valence edge was 0.68 eV off (root mean square), where 0.5 was allowed and predicting no change gives 0.70. A change of insulator was 0.69 eV off for electrons, against 0.64, and 0.87 for holes, against 0.92. Without silica, both were about twice as far off as predicting no change. Against internal photoemission, the conduction edges of insulators other than silica lay 0.5 eV too low on silicon, on average, and 0.5 eV too high on germanium. Barriers for holes were 0.7 eV too high on average, and Al₂O₃'s and HfO₂'s on silicon 0.9 to 2.3 eV too high. Nine of the alloy channels weren't compared, SiGe among them. The channel's gap, which the barrier for electrons subtracts, is unchecked, as are the density, the permittivity and the bonds.", "properties": {}}, "caveats": ["The potential feels no long-range field, and it sets where the ions near the interface end up, and so the interface's dipole. Melting eight pairs again in r²SCAN moved their mean barriers by up to 0.7 eV, and the standard errors leave that out.", "A stack has a gap if r²SCAN gives it over 0.3 eV at its one k-point. The others are averaged in, and the mean is unsound if they are the majority.", "By our own rule, a cell is partly crystallised if its cations' strongest Bragg peak is over half a perfect crystal's. Glassy ones have 0.15 to 0.4 of it, and some lie between.", "The hybrid's gaps of these glasses can miss those of real films by about 2 eV either way. Silica's is 9.9 eV against a measured 8.9 (Afanas'ev and Stesmans, 2000)."], "this_stack": {"electron_barrier_ev": 2.306, "hole_barrier_ev": 2.146, "r2scan_gap_at_one_k_point_ev": 0.836}, "mean_of_all_stacks": {"electron_barrier_ev": 2.067, "hole_barrier_ev": 2.385, "percent_with_a_gap": 70.0}, "partly_crystallised": false, "strongest_bragg_peak_of_the_cations": 0.12, "mean_atom_of_the_channel_faces": {"bonds_to_insulator_anions": 1.625, "bonds_to_insulator_cations": 0.25, "bonds_along_the_face": 0.0, "share_with_under_four_bonds": 0.5}, "largest_force_left_ev_angstrom": 0.094, "quench_ps": 13.8, "structure_from_learned_potential": {"lattice_angstrom": [[12.272, 0.0, 0.0], [0.0, 12.272, 0.0], [0.0, 0.0, 34.156]], "sites_fractional": [["Ga", 0.0036, 0.9766, 0.4475], ["Ga", 0.1957, 0.1713, 0.4668], ["Ga", 0.0174, 0.5218, 0.4443], ["Ga", 0.229, 0.7209, 0.4498], ["Ga", 0.5127, 0.0215, 0.4357], ["Ga", 0.7869, 0.2901, 0.4552], ["Ga", 0.5345, 0.4911, 0.4676], ["Ga", 0.7841, 0.7524, 0.4451], ["Sb", 0.1341, 0.3593, 0.4126], ["Sb", 0.3515, 0.1263, 0.4036], ["Sb", 0.1332, 0.8649, 0.4009], ["Sb", 0.3856, 0.608, 0.4132], ["Sb", 0.6238, 0.366, 0.4093], ["Sb", 0.8839, 0.1303, 0.4089], ["Sb", 0.6343, 0.8702, 0.4042], ["Sb", 0.8772, 0.6176, 0.3968], ["Ga", 0.0044, 0.2547, 0.3618], ["Ga", 0.2497, 0.9974, 0.3568], ["Ga", 0.0013, 0.75, 0.3569], ["Ga", 0.2522, 0.4924, 0.3641], ["Ga", 0.4927, 0.2464, 0.3611], ["Ga", 0.755, 0.0059, 0.3611], ["Ga", 0.4972, 0.7439, 0.3626], ["Ga", 0.74, 0.4896, 0.3592], ["Sb", 0.125, 0.125, 0.3144], ["Sb", 0.375, 0.375, 0.3144], ["Sb", 0.125, 0.625, 0.3144], ["Sb", 0.375, 0.875, 0.3144], ["Sb", 0.625, 0.125, 0.3144], ["Sb", 0.875, 0.375, 0.3144], ["Sb", 0.625, 0.625, 0.3144], ["Sb", 0.875, 0.875, 0.3144], ["Ga", 0.0, 0.0, 0.2695], ["Ga", 0.25, 0.25, 0.2695], ["Ga", 0.0, 0.5, 0.2695], ["Ga", 0.25, 0.75, 0.2695], ["Ga", 0.5, 0.0, 0.2695], ["Ga", 0.75, 0.25, 0.2695], ["Ga", 0.5, 0.5, 0.2695], ["Ga", 0.75, 0.75, 0.2695], ["Sb", 0.125, 0.375, 0.2246], ["Sb", 0.375, 0.125, 0.2246], ["Sb", 0.125, 0.875, 0.2246], ["Sb", 0.375, 0.625, 0.2246], ["Sb", 0.625, 0.375, 0.2246], ["Sb", 0.875, 0.125, 0.2246], ["Sb", 0.625, 0.875, 0.2246], ["Sb", 0.875, 0.625, 0.2246], ["Ga", 0.0, 0.25, 0.1796], ["Ga", 0.25, 0.0, 0.1796], ["Ga", 0.0, 0.75, 0.1796], ["Ga", 0.25, 0.5, 0.1796], ["Ga", 0.5, 0.25, 0.1796], ["Ga", 0.75, 0.0, 0.1796], ["Ga", 0.5, 0.75, 0.1796], ["Ga", 0.75, 0.5, 0.1796], ["Sb", 0.125, 0.125, 0.1347], ["Sb", 0.375, 0.375, 0.1347], ["Sb", 0.125, 0.625, 0.1347], ["Sb", 0.375, 0.875, 0.1347], ["Sb", 0.625, 0.125, 0.1347], ["Sb", 0.875, 0.375, 0.1347], ["Sb", 0.625, 0.625, 0.1347], ["Sb", 0.875, 0.875, 0.1347], ["Ga", 0.9985, 0.0073, 0.0875], ["Ga", 0.2371, 0.2637, 0.0906], ["Ga", 0.0071, 0.4984, 0.0874], ["Ga", 0.2446, 0.7512, 0.0876], ["Ga", 0.5004, 0.0019, 0.091], ["Ga", 0.7415, 0.2578, 0.0907], ["Ga", 0.4973, 0.5114, 0.0882], ["Ga", 0.7435, 0.7553, 0.0896], ["Sb", 0.1134, 0.3653, 0.0378], ["Sb", 0.3764, 0.1412, 0.0518], ["Sb", 0.1168, 0.8769, 0.0409], ["Sb", 0.3728, 0.6357, 0.0372], ["Sb", 0.6296, 0.3915, 0.045], ["Sb", 0.8659, 0.1441, 0.0435], ["Sb", 0.6323, 0.8938, 0.0434], ["Sb", 0.8779, 0.6387, 0.0466], ["Ga", 0.9201, 0.276, 0.9841], ["Ga", 0.2849, 0.9842, 0.013], ["Ga", 0.9476, 0.789, 0.9972], ["Ga", 0.2846, 0.4545, 0.0033], ["Ga", 0.4927, 0.2642, 0.0038], ["Ga", 0.7692, 0.0111, 0.9934], ["Ga", 0.4682, 0.8173, 0.0041], ["Ga", 0.7957, 0.4845, 0.0027], ["O", 0.0215, 0.5264, 0.8322], ["N", 0.5263, 0.085, 0.4832], ["Al", 0.0591, 0.2388, 0.9152], ["N", 0.7229, 0.8592, 0.533], ["O", 0.8533, 0.4355, 0.6848], ["Al", 0.8508, 0.107, 0.7094], ["N", 0.4655, 0.4786, 0.7427], ["Al", 0.0886, 0.5924, 0.6953], ["Si", 0.1037, 0.7799, 0.7571], ["O", 0.8948, 0.872, 0.7575], ["O", 0.9455, 0.9349, 0.6775], ["Al", 0.9043, 0.6815, 0.6376], ["Al", 0.3422, 0.5731, 0.6495], ["N", 0.1638, 0.9341, 0.8524], ["O", 0.5559, 0.5349, 0.9465], ["O", 0.8972, 0.033, 0.5237], ["Al", 0.5667, 0.668, 0.827], ["Al", 0.3187, 0.3702, 0.6063], ["O", 0.9283, 0.0727, 0.748], ["N", 0.8197, 0.7163, 0.8298], ["N", 0.5708, 0.1017, 0.6432], ["Al", 0.1942, 0.9706, 0.5267], ["N", 0.4181, 0.7006, 0.6448], ["Si", 0.9713, 0.9751, 0.7757], ["Si", 0.8808, 0.861, 0.9294], ["Al", 0.7581, 0.5093, 0.5024], ["O", 0.6336, 0.1703, 0.7361], ["N", 0.4889, 0.4351, 0.8856], ["N", 0.228, 0.5216, 0.7831], ["N", 0.0016, 0.3717, 0.8929], ["O", 0.3222, 0.8875, 0.7041], ["N", 0.7197, 0.7893, 0.7384], ["Al", 0.2847, 0.9995, 0.6731], ["Al", 0.7348, 0.3226, 0.7974], ["O", 0.197, 0.4868, 0.5194], ["N", 0.9123, 0.2242, 0.5483], ["O", 0.428, 0.6544, 0.8968], ["Al", 0.8319, 0.7437, 0.7758], ["N", 0.314, 0.1673, 0.5048], ["N", 0.2608, 0.7201, 0.8435], ["Al", 0.1193, 0.5499, 0.6049], ["N", 0.0922, 0.7483, 0.7057], ["Si", 0.9034, 0.3556, 0.5658], ["O", 0.286, 0.9845, 0.9189], ["O", 0.6183, 0.6733, 0.6021], ["O", 0.8386, 0.1481, 0.8745], ["Al", 0.3359, 0.2023, 0.7347], ["N", 0.9003, 0.8527, 0.4644], ["N", 0.7919, 0.4286, 0.5491], ["Si", 0.6674, 0.5698, 0.6255], ["O", 0.5887, 0.3473, 0.814], ["Si", 0.0536, 0.7901, 0.5735], ["N", 0.1014, 0.0414, 0.4863], ["O", 0.3018, 0.0447, 0.7659], ["Al", 0.9912, 0.7497, 0.4872], ["O", 0.8519, 0.5393, 0.9015], ["Si", 0.8138, 0.1342, 0.5361], ["Si", 0.3974, 0.0183, 0.9396], ["Al", 0.426, 0.961, 0.5797], ["N", 0.8075, 0.5713, 0.6247], ["Si", 0.3535, 0.4117, 0.8717], ["N", 0.98, 0.804, 0.6178], ["Al", 0.9456, 0.3936, 0.8396], ["Si", 0.1026, 0.2236, 0.8335], ["Al", 0.6101, 0.1438, 0.5218], ["Al", 0.3845, 0.9316, 0.7492], ["N", 0.3493, 0.9481, 0.5204], ["Si", 0.5358, 0.4778, 0.6968], ["O", 0.839, 0.7423, 0.6786], ["Si", 0.5022, 0.6043, 0.7636], ["N", 0.241, 0.7412, 0.7587], ["N", 0.4043, 0.9398, 0.9814], ["N", 0.1052, 0.1412, 0.8764], ["Al", 0.329, 0.1415, 0.8059], ["N", 0.6398, 0.6184, 0.873], ["N", 0.6264, 0.5928, 0.6793], ["Al", 0.498, 0.7535, 0.6021], ["N", 0.7028, 0.0757, 0.5599], ["N", 0.9465, 0.1812, 0.9441], ["O", 0.369, 0.3836, 0.8233], ["Si", 0.6792, 0.9381, 0.5709], ["Si", 0.387, 0.8039, 0.5212], ["Si", 0.8684, 0.0951, 0.9174], ["O", 0.4791, 0.6942, 0.729], ["Si", 0.0186, 0.0508, 0.6602], ["Al", 0.5213, 0.7158, 0.681], ["Al", 0.6162, 0.1691, 0.9263], ["N", 0.8946, 0.4219, 0.9689], ["Al", 0.2515, 0.7678, 0.5954], ["O", 0.9874, 0.161, 0.6835], ["Al", 0.6258, 0.9516, 0.6436], ["Si", 0.4139, 0.0746, 0.5132], ["N", 0.0627, 0.5538, 0.9212], ["O", 0.3719, 0.1501, 0.9503], ["N", 0.8413, 0.888, 0.9778], ["N", 0.5316, 0.9611, 0.7561], ["N", 0.2665, 0.5123, 0.882], ["N", 0.1387, 0.986, 0.6556], ["O", 0.0265, 0.4228, 0.5586], ["Si", 0.5329, 0.5731, 0.9016], ["Si", 0.493, 0.0964, 0.865], ["N", 0.3814, 0.793, 0.5717], ["Al", 0.0852, 0.5619, 0.7814], ["Si", 0.7465, 0.5195, 0.779], ["N", 0.6043, 0.3631, 0.6814], ["Al", 0.8325, 0.8702, 0.7089], ["N", 0.1201, 0.2596, 0.5106], ["Al", 0.9001, 0.4797, 0.7317], ["Al", 0.5197, 0.904, 0.8093], ["N", 0.0123, 0.5618, 0.645], ["Al", 0.1796, 0.6282, 0.5202], ["O", 0.1835, 0.1506, 0.8053], ["O", 0.2089, 0.7698, 0.6457], ["Si", 0.1428, 0.3789, 0.5374], ["Si", 0.9487, 0.4736, 0.9241], ["N", 0.9409, 0.0239, 0.8211], ["N", 0.3391, 0.1308, 0.6899], ["N", 0.7621, 0.3956, 0.7509], ["Si", 0.8954, 0.4707, 0.6404], ["N", 0.1347, 0.6697, 0.5724], ["Al", 0.8638, 0.8911, 0.5165], ["O", 0.3285, 0.2998, 0.8958], ["N", 0.3601, 0.0992, 0.8544], ["N", 0.941, 0.0724, 0.6194], ["N", 0.0976, 0.9177, 0.7689], ["N", 0.2518, 0.4982, 0.6168], ["N", 0.3743, 0.3638, 0.9711], ["N", 0.0375, 0.7516, 0.8717], ["N", 0.0212, 0.6996, 0.7851], ["Al", 0.2564, 0.7487, 0.7028], ["O", 0.5544, 0.0428, 0.8255], ["Si", 0.3056, 0.2657, 0.9413], ["Si", 0.2273, 0.2024, 0.5411], ["N", 0.7849, 0.2125, 0.6792], ["Al", 0.4602, 0.3517, 0.7817], ["N", 0.9705, 0.8011, 0.5354], ["Al", 0.0827, 0.8358, 0.6613], ["N", 0.4337, 0.65, 0.8029], ["Si", 0.2409, 0.3927, 0.7976], ["N", 0.5609, 0.9018, 0.5954], ["N", 0.6117, 0.464, 0.5129], ["N", 0.5156, 0.7694, 0.507], ["Si", 0.2947, 0.6492, 0.8857], ["O", 0.2534, 0.5849, 0.6958], ["N", 0.971, 0.7588, 0.9443], ["Al", 0.8955, 0.2114, 0.6408], ["O", 0.6132, 0.2727, 0.5571], ["Si", 0.1683, 0.7987, 0.8681], ["N", 0.9045, 0.3482, 0.6168], ["N", 0.0425, 0.5022, 0.7335], ["Si", 0.3245, 0.7367, 0.7996], ["Al", 0.6323, 0.9003, 0.7244], ["Al", 0.6563, 0.1349, 0.687], ["Al", 0.9663, 0.6791, 0.8347], ["Al", 0.8919, 0.9326, 0.6236], ["O", 0.1759, 0.2613, 0.9465], ["N", 0.5796, 0.2748, 0.9593], ["Al", 0.2939, 0.4866, 0.7363], ["Si", 0.0664, 0.6913, 0.9171], ["Si", 0.6466, 0.7562, 0.5123], ["N", 0.4786, 0.0969, 0.5571], ["N", 0.0844, 0.641, 0.4743], ["Al", 0.0244, 0.9983, 0.8651], ["N", 0.9697, 0.2529, 0.8203], ["N", 0.8016, 0.4521, 0.8215], ["N", 0.2872, 0.3374, 0.7527], ["Si", 0.6539, 0.4039, 0.5569], ["N", 0.1581, 0.0939, 0.5608], ["N", 0.438, 0.4655, 0.6617], ["O", 0.6921, 0.3831, 0.884], ["O", 0.8389, 0.4317, 0.468], ["N", 0.7516, 0.8376, 0.9021], ["O", 0.5762, 0.8517, 0.6778], ["Al", 0.6613, 0.9521, 0.9132], ["N", 0.7329, 0.6639, 0.49], ["Al", 0.5565, 0.1057, 0.7718], ["N", 0.7332, 0.0693, 0.9377], ["Al", 0.7487, 0.5091, 0.8696], ["N", 0.4406, 0.2028, 0.7757], ["Al", 0.0306, 0.1364, 0.5286], ["N", 0.6259, 0.5835, 0.7856], ["N", 0.3387, 0.0175, 0.6205], ["O", 0.7661, 0.1875, 0.8053], ["N", 0.2758, 0.7344, 0.502], ["O", 0.7537, 0.9196, 0.6132], ["Al", 0.4177, 0.1385, 0.6458], ["N", 0.8245, 0.6012, 0.749], ["N", 0.3676, 0.8727, 0.7996], ["N", 0.1606, 0.3514, 0.8352], ["N", 0.9359, 0.9745, 0.908], ["N", 0.2352, 0.3146, 0.569], ["N", 0.6073, 0.8106, 0.8359], ["Al", 0.2164, 0.9536, 0.799], ["Al", 0.7407, 0.3426, 0.7004], ["N", 0.1611, 0.8826, 0.5734], ["Al", 0.1196, 0.47, 0.8765], ["N", 0.2061, 0.731, 0.9134], ["Si", 0.5834, 0.3393, 0.8639], ["Al", 0.2345, 0.0514, 0.878], ["Al", 0.51, 0.3983, 0.9434], ["N", 0.6123, 0.4474, 0.6044], ["N", 0.5211, 0.0213, 0.9109], ["N", 0.5637, 0.2097, 0.8773], ["O", 0.7408, 0.1893, 0.4986], ["N", 0.735, 0.9935, 0.6962], ["Si", 0.5282, 0.3792, 0.6383], ["N", 0.4465, 0.2776, 0.6183], ["Al", 0.7408, 0.6663, 0.7094], ["Al", 0.1925, 0.008, 0.6032], ["Si", 0.8775, 0.1491, 0.8279], ["Si", 0.7202, 0.7641, 0.8604], ["Al", 0.5555, 0.1776, 0.5926]]}, "structure_after_r2scan": {"lattice_angstrom": [[12.272, 0.0, 0.0], [0.0, 12.272, 0.0], [0.0, 0.0, 34.156]], "sites_fractional": [["Ga", 0.003, 0.9709, 0.4473], ["Ga", 0.2, 0.1598, 0.4664], ["Ga", 0.0244, 0.521, 0.4416], ["Ga", 0.2308, 0.7146, 0.449], ["Ga", 0.5149, 0.0142, 0.4358], ["Ga", 0.7865, 0.2806, 0.4553], ["Ga", 0.5377, 0.4846, 0.4679], ["Ga", 0.7842, 0.746, 0.4447], ["Sb", 0.1368, 0.3573, 0.412], ["Sb", 0.3514, 0.1175, 0.4039], ["Sb", 0.1328, 0.8597, 0.4009], ["Sb", 0.3864, 0.604, 0.4125], ["Sb", 0.6244, 0.3598, 0.4094], ["Sb", 0.8872, 0.1274, 0.4093], ["Sb", 0.6366, 0.866, 0.4042], ["Sb", 0.8775, 0.6123, 0.3966], ["Ga", 0.005, 0.2546, 0.3615], ["Ga", 0.2459, 0.9933, 0.3564], ["Ga", 0.9994, 0.7477, 0.3566], ["Ga", 0.2514, 0.4919, 0.3633], ["Ga", 0.4907, 0.2451, 0.3612], ["Ga", 0.7556, 0.0058, 0.3613], ["Ga", 0.4964, 0.7431, 0.3624], ["Ga", 0.7378, 0.4869, 0.3591], ["Sb", 0.125, 0.125, 0.3144], ["Sb", 0.375, 0.375, 0.3144], ["Sb", 0.125, 0.625, 0.3144], ["Sb", 0.375, 0.875, 0.3144], ["Sb", 0.625, 0.125, 0.3144], ["Sb", 0.875, 0.375, 0.3144], ["Sb", 0.625, 0.625, 0.3144], ["Sb", 0.875, 0.875, 0.3144], ["Ga", 0.0, 0.0, 0.2695], ["Ga", 0.25, 0.25, 0.2695], ["Ga", 0.0, 0.5, 0.2695], ["Ga", 0.25, 0.75, 0.2695], ["Ga", 0.5, 0.0, 0.2695], ["Ga", 0.75, 0.25, 0.2695], ["Ga", 0.5, 0.5, 0.2695], ["Ga", 0.75, 0.75, 0.2695], ["Sb", 0.125, 0.375, 0.2246], ["Sb", 0.375, 0.125, 0.2246], ["Sb", 0.125, 0.875, 0.2246], ["Sb", 0.375, 0.625, 0.2246], ["Sb", 0.625, 0.375, 0.2246], ["Sb", 0.875, 0.125, 0.2246], ["Sb", 0.625, 0.875, 0.2246], ["Sb", 0.875, 0.625, 0.2246], ["Ga", 0.0, 0.25, 0.1796], ["Ga", 0.25, 0.0, 0.1796], ["Ga", 0.0, 0.75, 0.1796], ["Ga", 0.25, 0.5, 0.1796], ["Ga", 0.5, 0.25, 0.1796], ["Ga", 0.75, 0.0, 0.1796], ["Ga", 0.5, 0.75, 0.1796], ["Ga", 0.75, 0.5, 0.1796], ["Sb", 0.125, 0.125, 0.1347], ["Sb", 0.375, 0.375, 0.1347], ["Sb", 0.125, 0.625, 0.1347], ["Sb", 0.375, 0.875, 0.1347], ["Sb", 0.625, 0.125, 0.1347], ["Sb", 0.875, 0.375, 0.1347], ["Sb", 0.625, 0.625, 0.1347], ["Sb", 0.875, 0.875, 0.1347], ["Ga", 0.9991, 0.0061, 0.0874], ["Ga", 0.2378, 0.2625, 0.0903], ["Ga", 0.0074, 0.4971, 0.0876], ["Ga", 0.2445, 0.7503, 0.0872], ["Ga", 0.5001, 0.001, 0.0908], ["Ga", 0.7422, 0.2563, 0.0906], ["Ga", 0.4973, 0.5117, 0.0881], ["Ga", 0.7447, 0.7532, 0.0894], ["Sb", 0.1093, 0.3603, 0.0378], ["Sb", 0.3744, 0.1373, 0.051], ["Sb", 0.1137, 0.8733, 0.0403], ["Sb", 0.3708, 0.6308, 0.0371], ["Sb", 0.6275, 0.3882, 0.0449], ["Sb", 0.8636, 0.1389, 0.0432], ["Sb", 0.6318, 0.8914, 0.043], ["Sb", 0.8775, 0.6339, 0.0462], ["Ga", 0.9169, 0.2669, 0.9837], ["Ga", 0.281, 0.9805, 0.012], ["Ga", 0.9477, 0.7822, 0.9968], ["Ga", 0.2825, 0.4473, 0.003], ["Ga", 0.4923, 0.2586, 0.0041], ["Ga", 0.7686, 0.0029, 0.9928], ["Ga", 0.4669, 0.8109, 0.005], ["Ga", 0.7952, 0.4787, 0.0026], ["O", 0.0188, 0.5147, 0.8317], ["N", 0.5283, 0.0771, 0.4832], ["Al", 0.0564, 0.2286, 0.9154], ["N", 0.7223, 0.8492, 0.5323], ["O", 0.8492, 0.4237, 0.6845], ["Al", 0.8493, 0.0962, 0.7092], ["N", 0.4606, 0.4671, 0.742], ["Al", 0.0854, 0.5807, 0.6944], ["Si", 0.1003, 0.7689, 0.7567], ["O", 0.8935, 0.8617, 0.7569], ["O", 0.9448, 0.9224, 0.6768], ["Al", 0.9023, 0.67, 0.6371], ["Al", 0.337, 0.562, 0.6491], ["N", 0.161, 0.9242, 0.8526], ["O", 0.5528, 0.5262, 0.9458], ["O", 0.8992, 0.0251, 0.5227], ["Al", 0.5642, 0.6573, 0.8261], ["Al", 0.3193, 0.3615, 0.6068], ["O", 0.9261, 0.0625, 0.748], ["N", 0.8167, 0.7059, 0.8294], ["N", 0.57, 0.0902, 0.6426], ["Al", 0.1948, 0.9606, 0.5266], ["N", 0.4143, 0.689, 0.6444], ["Si", 0.9684, 0.9643, 0.7755], ["Si", 0.8782, 0.8506, 0.9291], ["Al", 0.7581, 0.4995, 0.5021], ["O", 0.6321, 0.1571, 0.7356], ["N", 0.4861, 0.4252, 0.8851], ["N", 0.2235, 0.5086, 0.7828], ["N", 0.9979, 0.361, 0.8926], ["O", 0.3188, 0.8771, 0.7037], ["N", 0.7189, 0.7785, 0.7382], ["Al", 0.283, 0.9889, 0.6723], ["Al", 0.7308, 0.3108, 0.7971], ["O", 0.1951, 0.4786, 0.5182], ["N", 0.915, 0.2156, 0.5477], ["O", 0.4247, 0.6435, 0.8962], ["Al", 0.8337, 0.7315, 0.7752], ["N", 0.316, 0.1574, 0.5047], ["N", 0.2592, 0.7113, 0.8431], ["Al", 0.1125, 0.5325, 0.6022], ["N", 0.0889, 0.7373, 0.7052], ["Si", 0.9044, 0.3459, 0.5663], ["O", 0.2829, 0.9762, 0.92], ["O", 0.6153, 0.6624, 0.6017], ["O", 0.8361, 0.1381, 0.8744], ["Al", 0.332, 0.1847, 0.7355], ["N", 0.8999, 0.8469, 0.4635], ["N", 0.7943, 0.4194, 0.549], ["Si", 0.6648, 0.5596, 0.6254], ["O", 0.5853, 0.3367, 0.8138], ["Si", 0.0524, 0.7793, 0.5726], ["N", 0.1026, 0.0321, 0.4863], ["O", 0.2998, 0.0401, 0.7643], ["Al", 0.9936, 0.745, 0.4852], ["O", 0.8476, 0.528, 0.9017], ["Si", 0.8154, 0.1254, 0.5358], ["Si", 0.3955, 0.0099, 0.9401], ["Al", 0.4245, 0.9513, 0.5789], ["N", 0.8045, 0.5604, 0.6246], ["Si", 0.3504, 0.4016, 0.8715], ["N", 0.9777, 0.7926, 0.6167], ["Al", 0.942, 0.3818, 0.8393], ["Si", 0.0996, 0.2103, 0.8339], ["Al", 0.6117, 0.1338, 0.5223], ["Al", 0.3814, 0.9243, 0.7483], ["N", 0.351, 0.9395, 0.5211], ["Si", 0.5315, 0.4674, 0.6963], ["O", 0.8367, 0.7309, 0.678], ["Si", 0.4985, 0.5927, 0.7631], ["N", 0.2365, 0.7279, 0.758], ["N", 0.4034, 0.9335, 0.9824], ["N", 0.102, 0.1299, 0.8769], ["Al", 0.3282, 0.1329, 0.8066], ["N", 0.6371, 0.6084, 0.8723], ["N", 0.6229, 0.5824, 0.679], ["Al", 0.4954, 0.7427, 0.6019], ["N", 0.7057, 0.0645, 0.5593], ["N", 0.9435, 0.1705, 0.9443], ["O", 0.3656, 0.3721, 0.8232], ["Si", 0.678, 0.9279, 0.5704], ["Si", 0.3864, 0.7943, 0.5213], ["Si", 0.8655, 0.0849, 0.9173], ["O", 0.4767, 0.6823, 0.7284], ["Si", 0.016, 0.0389, 0.6597], ["Al", 0.5177, 0.7052, 0.6806], ["Al", 0.6133, 0.1598, 0.9264], ["N", 0.8931, 0.4132, 0.9689], ["Al", 0.2491, 0.7557, 0.5953], ["O", 0.9851, 0.1488, 0.6833], ["Al", 0.6234, 0.9401, 0.6429], ["Si", 0.4162, 0.0657, 0.5133], ["N", 0.0595, 0.5435, 0.9205], ["O", 0.3692, 0.1418, 0.9509], ["N", 0.8401, 0.8793, 0.9776], ["N", 0.5293, 0.9497, 0.7559], ["N", 0.2629, 0.5023, 0.8812], ["N", 0.1367, 0.9756, 0.6548], ["O", 0.0324, 0.4148, 0.5614], ["Si", 0.5301, 0.5631, 0.9008], ["Si", 0.4907, 0.0854, 0.8652], ["N", 0.3791, 0.7801, 0.5715], ["Al", 0.0817, 0.5508, 0.7805], ["Si", 0.7432, 0.5078, 0.7787], ["N", 0.6011, 0.3534, 0.6813], ["Al", 0.8302, 0.8585, 0.7084], ["N", 0.1222, 0.2509, 0.5105], ["Al", 0.8958, 0.4674, 0.7314], ["Al", 0.5148, 0.8928, 0.8089], ["N", 0.0093, 0.55, 0.6442], ["Al", 0.1796, 0.6205, 0.5194], ["O", 0.1809, 0.1334, 0.8065], ["O", 0.2065, 0.7594, 0.6454], ["Si", 0.146, 0.3697, 0.5371], ["Si", 0.9458, 0.4635, 0.9238], ["N", 0.9379, 0.0129, 0.821], ["N", 0.3385, 0.1193, 0.6894], ["N", 0.7593, 0.3835, 0.7508], ["Si", 0.8921, 0.4599, 0.6404], ["N", 0.1321, 0.6584, 0.5716], ["Al", 0.8635, 0.883, 0.5158], ["O", 0.3259, 0.2909, 0.8963], ["N", 0.3576, 0.0877, 0.8548], ["N", 0.9372, 0.0608, 0.6193], ["N", 0.0951, 0.907, 0.7692], ["N", 0.2474, 0.4875, 0.6161], ["N", 0.3721, 0.3557, 0.9712], ["N", 0.0352, 0.7407, 0.8711], ["N", 0.0149, 0.6888, 0.7841], ["Al", 0.2518, 0.7386, 0.7022], ["O", 0.5515, 0.0309, 0.8258], ["Si", 0.3031, 0.2572, 0.9418], ["Si", 0.2293, 0.1929, 0.541], ["N", 0.7824, 0.201, 0.6788], ["Al", 0.4554, 0.3398, 0.781], ["N", 0.9708, 0.792, 0.534], ["Al", 0.0796, 0.8247, 0.6607], ["N", 0.4313, 0.6429, 0.802], ["Si", 0.2373, 0.3803, 0.7977], ["N", 0.5592, 0.8911, 0.5944], ["N", 0.6125, 0.4546, 0.5134], ["N", 0.5147, 0.7604, 0.5067], ["Si", 0.2916, 0.639, 0.885], ["O", 0.2496, 0.5714, 0.6956], ["N", 0.9695, 0.7492, 0.9439], ["Al", 0.8934, 0.1999, 0.6407], ["O", 0.6163, 0.2626, 0.5577], ["Si", 0.1657, 0.7886, 0.8677], ["N", 0.9027, 0.3369, 0.6169], ["N", 0.0381, 0.4917, 0.7328], ["Si", 0.3207, 0.7285, 0.7988], ["Al", 0.6305, 0.8885, 0.724], ["Al", 0.6548, 0.1214, 0.6867], ["Al", 0.963, 0.6679, 0.8343], ["Al", 0.8892, 0.9204, 0.6232], ["O", 0.1733, 0.2521, 0.9468], ["N", 0.5783, 0.2667, 0.9594], ["Al", 0.2899, 0.4733, 0.7361], ["Si", 0.064, 0.6809, 0.9166], ["Si", 0.6456, 0.7471, 0.5113], ["N", 0.4815, 0.0873, 0.5569], ["N", 0.0876, 0.6368, 0.4727], ["Al", 0.0214, 0.9873, 0.8651], ["N", 0.9671, 0.241, 0.8203], ["N", 0.7991, 0.4407, 0.8212], ["N", 0.2854, 0.3234, 0.7531], ["Si", 0.6556, 0.3944, 0.5571], ["N", 0.1592, 0.0848, 0.5606], ["N", 0.4353, 0.455, 0.6602], ["O", 0.6887, 0.3726, 0.8836], ["O", 0.8343, 0.4216, 0.4671], ["N", 0.7485, 0.8268, 0.9021], ["O", 0.5736, 0.8407, 0.6773], ["Al", 0.6583, 0.9413, 0.9132], ["N", 0.7295, 0.6541, 0.4885], ["Al", 0.5557, 0.0943, 0.772], ["N", 0.7304, 0.0596, 0.9376], ["Al", 0.7458, 0.4981, 0.8692], ["N", 0.4402, 0.191, 0.776], ["Al", 0.0325, 0.1268, 0.528], ["N", 0.6215, 0.5703, 0.7852], ["N", 0.3375, 0.0073, 0.6198], ["O", 0.7622, 0.1757, 0.8053], ["N", 0.2749, 0.7279, 0.5015], ["O", 0.7513, 0.907, 0.6127], ["Al", 0.4169, 0.1275, 0.6454], ["N", 0.8207, 0.5892, 0.7487], ["N", 0.3608, 0.8658, 0.7985], ["N", 0.1581, 0.3377, 0.8353], ["N", 0.9326, 0.9645, 0.9078], ["N", 0.2399, 0.3063, 0.568], ["N", 0.6034, 0.8001, 0.8356], ["Al", 0.2124, 0.949, 0.7991], ["Al", 0.7371, 0.3302, 0.7005], ["N", 0.1598, 0.872, 0.5729], ["Al", 0.116, 0.4589, 0.8759], ["N", 0.2033, 0.7202, 0.9128], ["Si", 0.5801, 0.3285, 0.8635], ["Al", 0.2319, 0.0404, 0.8785], ["Al", 0.5074, 0.3895, 0.9431], ["N", 0.6123, 0.4369, 0.6044], ["N", 0.5189, 0.0121, 0.9113], ["N", 0.5606, 0.1993, 0.8773], ["O", 0.7419, 0.1807, 0.4987], ["N", 0.7341, 0.9818, 0.6957], ["Si", 0.5274, 0.3683, 0.6379], ["N", 0.4459, 0.2668, 0.6179], ["Al", 0.7381, 0.6556, 0.7091], ["Al", 0.1916, 0.997, 0.6027], ["Si", 0.8742, 0.1379, 0.8278], ["Si", 0.7168, 0.7538, 0.8599], ["Al", 0.5547, 0.1688, 0.5928]]}, "definitions": "The barrier for holes is the channel's valence edge less the insulator's, and that for electrons is the insulator's conduction edge less the channel's. By our own rule, the glass's valence edge passes over one filled level for every 20 anions, which in oxides usually puts it 0.2 to 0.7 eV under the highest, and with nitrogen can put it further. Its conduction edge passes over up to as many empty levels that are spread over fewer than ten atoms.", "run_times": ["r²SCAN and HSE06 on the channel's crystal in our DFT code (8 atoms): 64 s on 16 vCPUs (AMD EPYC).", "melt, quench and vibrations of the glass with PET-MAD, 6 runs (131 atoms): 1,250 to 4,583 s each on 4 vCPUs (AMD EPYC, Intel Xeon).", "r²SCAN relaxation of the glass in our DFT code, 6 runs (131 atoms): 103 to 404 s each on 16 vCPUs (AMD EPYC, Intel Xeon).", "levels of the glass in our DFT code, once with HSE06 and twice with dielectric-dependent PBE0, 6 runs (131 atoms): 139 to 274 s each on 16 vCPUs (AMD EPYC).", "melt and quench of the insulator on the channel with PET-MAD, 10 runs (300 atoms): 1,327 to 4,661 s each on 16 vCPUs (AMD EPYC).", "r²SCAN relaxation of the stack in our DFT code, 10 runs (300 atoms): 220 to 861 s each on 16 vCPUs (AMD EPYC, Intel Xeon)."]}